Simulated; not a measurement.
{"formula": "BaMg2Ti2O7", "space_group": "Imm2", "property": "dielectric response", "method": {"name": "r²SCAN perturbation theory, at 0 K", "program": "dft"}, "notes": ["The indices and the reflectance, at normal incidence, hold well below the gap and above the vibrations, and the polarisability is by Clausius and Mossotti's relation. A single permittivity is a mean over directions, and the single index and the reflectance follow from the mean electronic permittivity. The principal indices are listed lowest first, and the birefringence is their spread.", "Tensors have x along a and y in the plane of a and b, and a Born tensor is that of the atom at its site's listed position, with a row for each direction of the field. An element's sites are numbered in the structure's order.", "The listed frequencies are harmonic, at Γ and transverse, with each degenerate set given once, and a negative one is imaginary. Stability away from Γ wasn't calculated.", "The remaining notes are on the crystal's structure and ground state.", "The gap in r²SCAN is typically 20 to 30% too narrow, by our tests."], "caution": "Some of these results are doubtful; see the notes after them.", "structure": {"cell": {"a": 3.991, "b": 16.661, "c": 4.143}, "sites": [["Ba", "2a", 0, 0, 0], ["Mg", "4d", 0, 0.25, 0.4732], ["Ti", "4d", 0, 0.3839, 0.0185], ["O", "2b", 0, 0.5, 0.9703], ["O", "4d", 0, 0.1206, 0.473], ["O", "4d", 0, 0.2671, 0.9686], ["O", "4d", 0, 0.3793, 0.4537]], "relaxed_in": "r²SCAN", "starting_structure": "a calculated one from the Alexandria database"}, "values": {"static_permittivity": null, "electronic_permittivity": 4.62, "ionic_permittivity": null, "refractive_index": 2.15, "principal_refractive_indices": [2.095, 2.108, 2.243], "birefringence": 0.148, "reflectance_below_the_gap": 0.133, "electronic_polarisability_Å3_per_formula_unit": 18.0, "static_permittivity_tensor": null, "electronic_permittivity_tensor": [[5.03, 0, 0], [0, 4.44, 0], [0, 0, 4.39]], "born_charges_e": [{"site": "Ba", "mean": 2.59, "tensor": [[2.64, 0, 0], [0, 2.33, 0], [0, 0, 2.8]]}, {"site": "Mg", "mean": 2.09, "tensor": [[1.89, 0, 0], [0, 2.43, -0.02], [0, -0.26, 1.96]]}, {"site": "Ti", "mean": 5.65, "tensor": [[6.59, 0, 0], [0, 5.37, -0.16], [0, 0.03, 5.0]]}, {"site": "O1", "mean": -2.79, "tensor": [[-2.0, 0, 0], [0, -4.54, 0], [0, 0, -1.82]]}, {"site": "O2", "mean": -2.87, "tensor": [[-5.24, 0, 0], [0, -1.83, -0.02], [0, -0.01, -1.54]]}, {"site": "O3", "mean": -2.32, "tensor": [[-1.97, 0, 0], [0, -3.17, -0.19], [0, -0.27, -1.82]]}, {"site": "O4", "mean": -2.46, "tensor": [[-1.59, 0, 0], [0, -1.7, 0.1], [0, 0.06, -4.08]]}], "infrared_active_frequencies_cm-1": [-156, 130, 139, 146, 179, 206, 257, 258, 268, 307, 309, 309, 330, 338, 344, 368, 384, 410, 423, 444, 484, 490, 535, 568, 580, 587, 637, 714], "permittivity_that_each_adds": null, "other_optical_frequencies_cm-1": [-123, 218, 355, 458, 607], "highest_polar_longitudinal_frequency_cm-1": 783}, "ground_state": {"method": "r²SCAN", "program": "dft", "energy_above_hull_meV_per_atom": 28, "magnetic_order": "none"}, "notes_on_the_results": {"notes": ["The static permittivity is too unsure to count as a result. A vibration at Γ is imaginary, at 156i cm⁻¹, so in r²SCAN the crystal would distort, unless zero-point motion or heat holds it. The ions' response holds only at a minimum. Moving the atoms along the vibration at 156i cm⁻¹ would lower the space group to Cm. From the electrons and the real vibrations alone, the static permittivity would be 11.3 along a, 19.8 along b and 15.0 along c, with a mean of 15.4. That leaves out a polar vibration that came out imaginary or at zero, so a real crystal's value may be far higher for a field along that vibration's dipole.", "The lowest optical vibration's kinetic energy is 54% Ti and 40% O, and the highest one's 94% O.", "By site, the lowest vibration's kinetic energy is 54% Ti and 25% O2."], "on_the_method": {"known_error": "In our tests against measurements, in r²SCAN, electronic permittivities under 5, in transition metals' compounds, were typically 10% off (4 crystals)."}}, "run_times": {"this_property": ["r²SCAN DFPT Γ-point phonons, permittivity and Born charges with their ground state (12 atoms, 64 k-points, further k-points of its own for the field's response): 30 s on 16 vCPUs (AMD EPYC)."]}}